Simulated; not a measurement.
{"formula": "V2O5", "space_group": "P2_1/m", "property": "surface energy and band edges", "of": {"face": "(1 0 2)", "termination": "O, with V at 1.51 Å, O at 2.03 Å, O at 2.29 Å, O at 3.06 Å, 2 O at 3.77 Å, 2 V at 4.03 Å, 2 O at 4.28 Å, V at 4.57 Å and O at 5.09 Å beneath it as cut"}, "method": {"name": "r²SCAN+rVV10 on a slab, with HSE06 for the band edges that are marked so", "program": "dft", "known_error": "In our tests on ten faces, ionisation energies were on average 0.4 eV off in HSE06 and 0.8 in r²SCAN, and up to 1.1 and 1.7 too low (MgO), and seven faces' affinities 0.3 and 0.4 eV off on average, and up to 0.9 and 1.2; the surface energy is untested."}, "notes": ["Layers, chains or molecules can stay where the learned potential left them, with forces under the limit, so the outer atoms' moves are unsure.", "The cut isn't flat, but goes round some atoms.", "The cut breaks 3.9 V–O (2.04 Å) bonds per nm², for the two new faces together.", "The slab is bare and stoichiometric. A learned potential (PET-OMat) chose its cut and starting positions, from which r²SCAN+rVV10 relaxed it, with its middle held. A reconstruction may have been missed.", "The remaining notes are on the crystal's structure and ground state.", "The measured crystal that matches it was made under high pressure, and may be only metastable at normal pressure.", "A real form can lie above another if it is made at high pressure or temperature. DFT can also misrank two forms, as r²SCAN puts rutile above anatase, and hcp Co above bcc.", "The gap in r²SCAN+rVV10 is typically 20 to 30% too narrow, by our tests."], "caution": "The crystal's structure or ground state is in some doubt; see the notes after the results.", "values": {"surface_energy_J_per_m2": 0.43, "ionisation_energy_eV": 8.85, "electron_affinity_eV": 7.05, "ionisation_energy_hse06_eV": 9.51, "electron_affinity_hse06_eV": 6.62, "gap_at_face_eV": 1.8, "tensile_surface_stress_averaged_over_directions_N_per_m": 0.4, "outer_atoms_move_out_from_slab_middle_A": {"O": -0.1}}, "measured": ["Measured on V2O5 (Pmmn): electron affinity 6.46 eV."], "structure": {"cell": {"a": 6.261, "b": 3.537, "c": 7.043, "beta": 90.46}, "sites": [["V", "2e", 0.1953, 0.25, 0.4002], ["V", "2e", 0.742, 0.25, 0.2181], ["O", "2e", 0.0369, 0.25, 0.1983], ["O", "2e", 0.261, 0.25, 0.6958], ["O", "2e", 0.4397, 0.25, 0.3242], ["O", "2e", 0.6765, 0.25, 0.0038], ["O", "2e", 0.8542, 0.25, 0.5325]], "relaxed_in": "r²SCAN+rVV10", "starting_structure": "a measured one from the Crystallography Open Database", "slab": {"atoms": 84, "thickness_A": 18.4, "surface_cell": {"a": 3.54, "b": 14.42, "gamma": 90.0}}}, "ground_state": {"method": "r²SCAN+rVV10", "program": "dft", "energy_above_hull_meV_per_atom": 16, "magnetic_order": "none"}, "notes_on_the_results": {"notes": ["The remaining notes are on the crystal's structure and ground state.", "The crystal lies 16 meV per atom above another structure of this formula, one from our own calculations in space group P4/n."]}, "run_times": {"this_property": ["The learned potential PET-OMat, first guess at the structure, which DFT may not use (14 atoms): 9 s on 4 vCPUs (AMD EPYC).", "The learned potential PET-OMat, screening and relaxations of candidate slabs, 3 runs (at most 128 atoms): from 3.0 min (1 face) to 9.7 min (15 faces) on 16 vCPUs (AMD EPYC), summing to 18 min.", "r²SCAN+rVV10 relaxation in a fixed cell, 6 runs (cell with vacuum): from 11 s (28 atoms, 15 k-points, 6 steps) to 46 s (84 atoms, 10 k-points, 6 steps) on 16 vCPUs (AMD EPYC), summing to 3.3 min.", "r²SCAN+rVV10 single point, 8 runs (cell with vacuum): from 10 s (56 atoms, 4 k-points) to 46 s (56 atoms, 12 k-points) on 16 vCPUs, summing to 3.3 min.", "r²SCAN+rVV10 single point, 4 runs: from 11 s (14 atoms, 96 k-points) to 14 s (28 atoms, 8 k-points, cell with vacuum) on 4 vCPUs, summing to 51 s.", "r²SCAN+rVV10 single point with band energies, 3 runs (cell with vacuum): from 27 s (42 atoms, 24 k-points, bands at 28 k-points) to 64 s (84 atoms, 12 k-points, bands at 23 k-points) on 16 vCPUs (AMD EPYC), summing to 2.5 min.", "r²SCAN+rVV10 single point with band energies, 2 runs (14 atoms, bands at 1 k-point): 6 s (48 k-points) and 8 s (72 k-points) on 4 vCPUs (AMD EPYC).", "HSE06 single point with band energies (14 atoms, 72 k-points, bands at 6 k-points): 20 s on 16 vCPUs (AMD EPYC).", "HSE06 single point, 3 runs (cell with vacuum): from 2.4 min (28 atoms, 8 k-points) to 12 min (56 atoms, 4 k-points) on 16 vCPUs, summing to 23 min.", "Together these used 13 vCPU-hours.", "These runs were for 3 cuts of its faces together."]}}